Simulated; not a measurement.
{"formula": "CuGaSe2", "space_group": "I-42d", "property": "sound speeds, the Debye temperature, and rough estimates of the thermal conductivity", "method": {"name": "Christoffel's equation for sound, starting from the crystal as relaxed in revPBE", "program": "dft", "run_in": "revPBE", "by_quantity": ["Debye temperature, longitudinal speed of sound, transverse speed of sound: revPBE, from the elastic constants"], "in_general": "The elastic constants, from strained cells in the ground state's own method, give the speeds and the Debye temperature. Cahill's model gives the conductivity of a glass, and Slack's formula a rough one for the crystal, with no scattering calculated and the anharmonicity guessed from Poisson's ratio. In our test on 51 measured crystals, with r²SCAN's elastic constants, Slack's was typically off by a factor of 2.6, either way. The ground state's own program gives the stresses. Our own scripts fit the elastic constants to them, and apply the published formulas."}, "values": {"longitudinal_sound_speed_of_a_polycrystal_in_km/s": 4.2, "shear_sound_speed_of_a_polycrystal_in_km/s": 2.31, "Debye_mean_of_the_sound_speeds_in_km/s": 2.55, "highest_sound_speed_in_any_direction_in_km/s": 4.49, "lowest_sound_speed_in_any_direction_in_km/s": 1.84, "acoustic_impedance_of_a_polycrystal_in_MRayl": 21.8, "Debye_temperature_from_the_elastic_constants_in_K": 266, "least_lattice_thermal_conductivity_at_300_K_by_Cahill's_model_in_W/(m_K)": 0.57, "lattice_thermal_conductivity_at_300_K_by_Slack's_formula_in_W/(m_K)": null}, "structure": {"cell": {"a": 5.725, "c": 11.355}, "sites": [["Cu", "4a", 0, 0, 0], ["Ga", "4b", 0, 0, 0.5], ["Se", "8d", 0.245, 0.25, 0.125]], "relaxed_in": "revPBE", "starting_structure": "a measured one from the Crystallography Open Database"}, "notes_on_the_results": {"notes": ["Sound, from the elastic constants by the DFT code's revPBE: in a polycrystal 4.20 km/s lengthwise and 2.31 in shear, from a bulk modulus of 54.5 GPa, a shear modulus of 27.8 GPa and a density of 5.20 g/cm³. Its acoustic impedance is 21.8 MRayl.", "The three waves' speeds in km/s are 3.87, 2.70 and 2.69 along a; 3.87, 2.69 and 2.69 along c. Over all directions they range from 1.84 to 4.49.", "Debye temperature: 266 K, from a mean speed of 2.55 km/s, which is over the single crystal's directions and weights the slowest waves most.", "Cahill's model gives 0.57 W/(m K) at 300 K for the conductivity that its lattice would have as a glass, which is roughly the least that it could have.", "In revPBE it is a metal, whose electrons carry and scatter heat, so Slack's estimate is left out."]}, "run_times": {"this_calculation": ["revPBE relaxation in a fixed cell for the elastic constants, 4 runs (8 atoms, 12×12×12 k-mesh): from 71 s (5 steps) to 2.6 min (6 steps) on 16 vCPUs (AMD EPYC), summing to 7.9 min."]}}